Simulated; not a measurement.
{"formula": "NaLiIrCl6", "space_group": "P-31c", "property": "a calculation that gave no result", "of": {"calculation": "magnetocrystalline anisotropy", "settings": {"functional": "r2SCAN", "self-consistent": false}}, "method": {"name": "magnetocrystalline anisotropy, for the crystal as relaxed in r²SCAN", "program": "dft"}, "notes": ["The remaining notes are on the crystal's structure and ground state.", "The ground state's two gaps alone don't show whether spin–orbit coupling has inverted the bands.", "Without a U, r²SCAN can turn an insulating oxide or halide with moments into a metal.", "The magnetic orders were compared without spin–orbit coupling, which is strong on Ir, and can change which is lowest.", "r²SCAN can give a metal moments that are too large, or that the real one lacks, and can choose the wrong order."], "caution": "The crystal's structure or ground state is in some doubt; see the notes after the results.", "structure": {"cell": {"a": 6.333, "c": 11.803}, "sites": [["Na", "2b", 0, 0, 0], ["Li", "2c", "1/3", "2/3", 0.25], ["Ir", "2d", "2/3", "1/3", 0.25], ["Cl", "12i", 0.0249, 0.3719, 0.637]], "relaxed_in": "r²SCAN", "starting_structure": "a calculated one from the Alexandria database"}, "ground_state": {"method": "r²SCAN", "program": "dft", "energy_above_hull_meV_per_atom": 15, "magnetic_order": "ferromagnetic", "kind_of_order_is_decided_in_this_method": false}, "notes_on_the_results": {"notes": ["The anisotropy is not settled, since the spins' response to spin–orbit coupling could not be solved.", "The remaining notes are on the crystal's structure and ground state.", "The magnetic order is undecided, since the lowest states are too close to rank with confidence.", "The Ir ions lie on a symmetry axis and, by a rough count from the net moment, may have their d level partly filled. Uniform strains that split it led to no clearly lower state, but no run started from a Jahn–Teller distortion that alternates from ion to ion. So r²SCAN could have missed a gap that needs such a distortion, or an order of the orbitals or charges.", "Spin–orbit coupling takes the ground state's largest spin moment from 0.51 to 0.30 μB."]}, "run_times": {"this_calculation": ["r²SCAN single point with force-theorem magnetic anisotropy, stopped by an error (18 atoms, 144 k-points, spin-polarised): 80 s on 16 vCPUs (Intel Xeon)."]}}